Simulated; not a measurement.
{"formula": "Ti2AuC", "space_group": "Cmcm", "property": "optical response and colour of a metal", "method": {"name": "r²SCAN", "program": "dft", "known_error": "In our tests on 21 metals, its reflectance near 633 nm missed the measured one by 4 percentage points in the median, but by 19 to 28 in copper, TiN and AuAl₂, and in an earlier test by 38 in VN."}, "notes": ["The spectrum is that of independent particles, without local fields or spin–orbit coupling. The free electrons' damping isn't calculated, but taken as 0.1 eV. The transitions between bands are smeared by 0.1 eV, and their lifetimes, which would smooth peaks and dips, are left out.", "A reflectance is a flat surface's at normal incidence, and the colour is that of its mirror reflection in daylight. They and ε are means over polarisations. The film is free-standing and has that mean ε, and the sunlight is AM1.5G. The sphere is far smaller than the wavelength, and a value for a range is a mean over photon energy.", "r²SCAN puts the filled d bands of Au too high, so any transitions from them begin too low, in a true metal by some tenths of an eV.", "The lowest plasmon is taken as the first energy at which ε₁ rises through zero with an ε₂ under 2, or under 5 if that zero is sharp. The strongest peak of energy loss can lie far higher. Over 8 eV ε₁ often grazes zero, so the plasmon can be many eV wide, and another zero could have counted. Its energy hasn't been tested against measurement."], "structure": {"cell": {"a": 3.018, "b": 16.671, "c": 4.368}, "sites": [["Ti", "4c", 0, 0.1114, 0.25], ["Ti", "4c", 0, 0.2859, 0.25], ["Au", "4c", 0, 0.4513, 0.25], ["C", "4c", 0, 0.6985, 0.25]], "relaxed_in": "r²SCAN", "starting_structure": "a calculated one from the Open Quantum Materials Database"}, "values": {"unscreened_plasma_energy_of_free_electrons_eV": 3.29, "least_unscreened_plasma_energy_over_polarisations_eV": 2.37, "polarisation_of_plasmon_and_onset": "along a", "lowest_plasmon_eV": 11.63, "interband_onset_eV": null, "reflectance_percent": {"450 nm": 46, "550 nm": 50, "633 nm": 54, "650 nm": 53}, "permittivity_at_633_nm": {"ε1": 1.6, "ε2": 21}, "interband_ε2": {"0.5 eV": 67, "0.75 eV": 44, "1 eV": 27, "1.25 eV": 27, "1.5 eV": 21, "2 eV": 21, "3 eV": 13, "5 eV": 12}, "colour_CIELAB": {"L*": 76, "a*": 4, "b*": 5, "C*": 6}, "sunlight_absorbed_by_an_opaque_piece_percent": 45, "daylight_through_a_10_nm_film_percent": 28, "width_of_hyperbolic_range_eV": 0.0, "absorption_of_a_small_sphere_in_water_um2_per_um3": {"400 to 700 nm": 15, "700 to 1350 nm": 5.4}, "mean_interband_ε2_from_800_to_2500_nm": 35}, "ground_state": {"method": "r²SCAN", "program": "dft", "energy_above_hull_meV_per_atom": 1, "magnetic_order": "none"}, "notes_on_the_results": {"notes": ["The free electrons' plasma energy is 3.29 eV (4.0 along a, 2.4 along b and 3.3 along c). The plasmon is given for light polarised along a, where the crystal conducts best. That polarisation's ε₁ first rises through zero at 2.50 eV, but with an ε₂ of 12 that is too damped to count as a plasmon. The lowest zero that is sharp, or has little loss, is the plasmon at 11.63 eV.", "Up to 8 eV, the mean ε₂ of the transitions between bands has a local peak of 12 at 5.1 eV. For light polarised along a, the ε₂ of the transitions between bands is already over 1 at 0.3 eV, the lowest energy that is looked at, so no onset is given. A clear window, in which it stays under 1 just above the plasmon, is looked for only where the plasmon lies under 5 eV.", "At 633 nm, by axis, ε is −2.0 + 18i along a, 6.2 + 21i along b and 0.54 + 24i along c. Depending on the polarisation, it reflects 54% along a, 50% along b and 57% along c, a contrast of 6 points by the unrounded values.", "Between 0.5 and 5 eV, a small sphere of it in water absorbs with its most prominent peak at 3.48 eV, where its cross-section for each volume is 31 μm² per μm³ and ε is 0.70 + 8.6i for the polarisation that absorbs most. By 5 eV that cross-section has risen further, to 40. The sphere's plasmon needs ε₁ near −3.5 and a small ε₂.", "From 0.94 eV to 2.49 eV, ε₁ is negative for one polarisation and positive for another, and that is the widest of several such stretches. But to count as hyperbolic it has to be larger in size than ε₂ in both, and no such range is 0.05 eV wide. Within that stretch it comes nearest at 1.42 eV, where ε is −13 + 24i along a, 3.2 + 23i along b and 10 + 19i along c."]}, "run_times": {"this_property": ["r²SCAN single point with independent-particle optics (8 atoms, 560 k-points, 280-point k-mesh for the optics, 104 bands, k·p interpolation between the k-points): 70 s on 4 vCPUs (AMD EPYC)."]}}